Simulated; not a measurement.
{"formula": "Hf2Ti4C3S3", "space_group": "C2/c", "property": "orbital make-up of the electronic states", "method": {"name": "r²SCAN, with Löwdin's projections of the states", "program": "our DFT code", "known_error": "In our tests on 61 crystals, our DFT code and VASP agreed within 0.05 eV on a centre and 1 point on a share nine times in ten, but another choice of orbitals often changes a share by 10 to 60% of itself, and typically moves a centre by 0.1 eV, or by 0.3 for an early metal's d and 0.7 for a metal's p."}, "notes": ["Our DFT code projects the states on free atoms' orbitals, made orthogonal by Löwdin's method, and our own script averages over energy, so counts and shares are approximate.", "A shell's centre is the mean energy of the middle 80% of its filled states, over all its element's atoms, and its marks are the means around their 10% and 90% points. Its count includes its share of the bonds, so a formally empty shell has one too.", "Energies are from the Fermi level, and states are counted down to −17 eV. A shell may have gaps between its marks, so its centre is a mean and needn't be a level. Weight in a distant band can pull a mark far out, and the centre too.", "Densities of states are of both spins, and are converged to about 5%, except beside narrow peaks and in dips. Those at the Fermi level are averaged over about 0.1 eV, so beside a steep edge they take in its tail.", "The rest of the states lies in shells that aren't named, such as most elements' outer s, or in no orbital, as between the atoms. Most metals' empty p shells aren't projected on, so their neighbours' counts and shares take in part of that weight.", "These states are calculated without spin–orbit coupling, which would split Hf 5d."], "structure": {"cell": {"a": 9.808, "b": 5.661, "c": 11.981, "beta": 105.81}, "sites": [["Hf", "8f", 0.0491, 0.0832, 0.8967], ["Ti", "8f", 0.1157, 0.4176, 0.0965], ["Ti", "8f", 0.2175, 0.4164, 0.4034], ["C", "4c", 0.25, 0.25, 0], ["C", "8f", 0.0851, 0.2556, 0.5], ["S", "4e", 0, 0.5701, 0.25], ["S", "8f", 0.1734, 0.0901, 0.2503]], "relaxed_in": "r²SCAN", "starting_structure": "a calculated one from the Open Quantum Materials Database"}, "values": {"filled_shells": {"Hf 5d": {"electrons_per_atom": 3.0, "centre_eV": null, "lower_mark_eV": null, "upper_mark_eV": -0.8}, "Ti 3d": {"electrons_per_atom": 2.8, "centre_eV": -3.09, "lower_mark_eV": -7.9, "upper_mark_eV": -0.5}, "C 2p": {"electrons_per_atom": 3.4, "centre_eV": -3.75, "lower_mark_eV": -5.4, "upper_mark_eV": -2.9}, "S 3p": {"electrons_per_atom": 4.6, "centre_eV": -5.22, "lower_mark_eV": -7.0, "upper_mark_eV": -3.0}}, "states_at_the_fermi_level_per_eV_per_atom": 0.23, "mean_states_per_eV_per_atom_in_ranges_from_the_fermi_level": {"−1.5 to 0 eV": 0.29, "−0.3 to 0 eV": 0.19, "0 to 0.3 eV": 0.32, "0 to 1.5 eV": 0.53}, "shares_at_the_fermi_level_percent": {"Ti 3d": 73, "Hf 5d": 18, "S 3p": 3, "C 2p": 3, "the rest": 3}, "states_at_the_fermi_level_per_eV_per_atom_of_its_element": {"Hf 5d": 0.24, "Ti 3d": 0.49, "C 2p": 0.025, "S 3p": 0.026}}, "ground_state": {"method": "r²SCAN", "program": "our DFT code", "energy_above_hull_meV_per_atom": 17, "magnetic_order": "none"}, "notes_on_the_results": {"notes": ["Part of Hf 5d lies far down, among the s bands, which pull its lower mark down to −11.4 eV, and can pull its centre too, which comes out at −4.46 eV, so neither is given as a value.", "Within 1.5 eV of the Fermi level the density of states, per eV and atom and averaged over about 0.1 eV, is highest (0.90) at the upper end of that range. Within 1.5 eV of the Fermi level it is lowest (0.19) at −0.15 eV."]}, "run_times": {"this_property": ["Our DFT code, r²SCAN single point with density of states (24 atoms, 192 k-points, 1,176-point k-mesh for the density of states): 2.8 min on 16 vCPUs (Intel Xeon)."]}}